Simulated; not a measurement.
{"formula": "CsRbMgBr4", "space_group": "P2_1/m", "property": "band gap", "method": {"name": "HSE06, without phonons or spin–orbit coupling, but for the values that name the coupling", "program": "dft"}, "values": {"band_gap_eV": 5.35, "gap_type": "direct", "valence_top_at": "Γ", "conduction_bottom_at": "Γ", "least_direct_gap_eV": 5.35, "band_gap_with_spin_orbit_eV": 5.28}, "structure": {"cell": {"a": 7.005, "b": 7.587, "c": 10.34, "beta": 111.6}, "sites": [["Cs", "2e", 0.1643, 0.25, 0.4038], ["Rb", "2e", 0.3105, 0.25, 0.9728], ["Mg", "2e", 0.6804, 0.25, 0.7807], ["Br", "2e", 0.8588, 0.25, 0.0395], ["Br", "2e", 0.9176, 0.25, 0.655], ["Br", "4f", 0.5473, 0.4898, 0.2775]], "relaxed_in": "r²SCAN+rVV10", "starting_structure": "a calculated one from the Alexandria database"}, "ground_state": {"method": "r²SCAN+rVV10", "program": "dft", "energy_above_hull_meV_per_atom": 31, "band_gap_eV": 4.78, "magnetic_order": "none"}, "notes_on_the_results": {"notes": ["The gap with spin–orbit coupling is HSE06's, less the 0.07 eV that the coupling takes from the gap in r²SCAN on this structure."], "on_the_method": {"known_error": "In our tests on ten ionic halides to which it gave 4 to 6 eV, HSE06 was 1.1 to 2.6 eV narrower than the measured band gap."}}, "run_times": {"this_property": ["HSE06 single point with band energies (14 atoms, 12 k-points, bands at 7 k-points): 22 s on 16 vCPUs (Intel Xeon).", "r²SCAN single point, 2 runs (14 atoms): 16 s (24 k-points) and 26 s (72 k-points) on 4 vCPUs (Intel Xeon).", "r²SCAN single point with band energies (14 atoms, 24 k-points, bands at 75 k-points): 14 s on 16 vCPUs (Intel Xeon).", "r²SCAN single point with band energies (14 atoms, 24 k-points, bands at 22 k-points): 22 s on 4 vCPUs (Intel Xeon).", "r²SCAN+SOC single point with band energies (14 atoms, 24 k-points, with a search for the band edges over many further k-points): 25 s on 16 vCPUs (Intel Xeon).", "Together these used 21 vCPU-minutes.", "Of these, the runs added for a study of the band edges with spin–orbit coupling (methods run: r²SCAN, r²SCAN+SOC) used 15 vCPU-minutes.", "A calculation may also rest on runs that weren't added for it."]}}